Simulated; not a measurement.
{"formula": "Fe3Rh4Ge", "space_group": "P4/mmm", "property": "plasma frequency and Fermi velocity", "method": {"name": "r²SCAN", "program": "The DFT code and BoltzTraP2 26.3.1", "known_error": "In our tests on 28 metals, its plasma frequencies missed the measured ones by 13% in the median and were mostly too high, most of all in the magnets Fe and FeSn, at 1.7 and 2.6 times the measured."}, "notes": ["BoltzTraP2 interpolated the bands from 180 irreducible k-points. The sums over the Fermi surface are at 300 K, without spin–orbit coupling. The plasma frequency is Drude's, unscreened. All electrons are taken to have one mean free path λ, which isn't calculated. Correlations that make electrons heavier are left out.", "These are the figures of the magnetic order that is given, and can change much with that order.", "The remaining notes are on the crystal's structure and ground state.", "r²SCAN puts the magnetic metals Cr, Fe and Co too low in energy beside many of their compounds, so one that has been made can seem unstable, most of all where that element is among its competing phases.", "r²SCAN can give a metal moments that are too large, or that the real one lacks, and can choose the wrong order."], "caution": "The crystal's structure or ground state is in some doubt; see the notes after the results.", "values": {"plasma_frequency_eV": 3.34, "rms_fermi_velocity_1e5_m_per_s": 3.95, "resistivity_times_mean_free_path_1e-16_ohm_m2": 18.7, "lowest_plasma_frequency_eV": 2.4, "highest_plasma_frequency_eV": 4.69, "resistivity_times_mean_free_path_along_best_axis_1e-16_ohm_m2": 9.77, "resistivity_times_mean_free_path_along_worst_axis_1e-16_ohm_m2": 34.7, "spin_polarisation_of_current_percent": -26}, "structure": {"cell": {"a": 4.051, "c": 6.499}, "sites": [["Fe", "1a", 0, 0, 0], ["Fe", "1b", 0, 0, 0.5], ["Fe", "1c", 0.5, 0.5, 0], ["Rh", "4i", 0, 0.5, 0.2545], ["Ge", "1d", 0.5, 0.5, 0.5]], "relaxed_in": "r²SCAN", "starting_structure": "a calculated one from the Alexandria database"}, "ground_state": {"method": "r²SCAN", "program": "dft", "energy_above_hull_meV_per_atom": 20, "magnetic_order": "ferrimagnetic", "kind_of_order_is_decided_in_this_method": false}, "notes_on_the_results": {"notes": ["The plasma frequency is 2.40 eV in the ab plane and 4.69 along c, with a root mean square of 3.34.", "The resistivity times λ is 34.7 × 10⁻¹⁶ Ω m² in the ab plane and 9.77 along c, with a harmonic mean of 18.7.", "The mean plasma frequency is 2.03 eV for the majority spin and 2.66 eV for the minority spin, which add in squares. In these sums the two spins have 0.11 and 0.26 states per eV and atom, with root-mean-square velocities of 4.35 and 3.76 × 10⁵ m/s. With one relaxation time, the current's spin polarisation is 26%, in favour of the minority spin.", "The remaining notes are on the crystal's structure and ground state.", "The magnetic order is undecided, since the lowest states are too close to rank with confidence."]}, "run_times": {"this_property": ["r²SCAN single point with band energies, 3 runs (8 atoms, 810 k-points, spin-polarised): from 11 s (bands at 75 k-points) to 23 s (bands at 320 k-points) on 16 vCPUs (AMD EPYC), summing to 50 s.", "BoltzTraP2, band interpolation and Boltzmann transport, 2 runs (8 atoms, 15 bands): 5 s (75 irreducible k-points) and 6 s (180 irreducible k-points) on 4 vCPUs (AMD EPYC).", "Together these used 14 vCPU-minutes."]}}